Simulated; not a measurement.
{"formula": "Rb2Ag4S3", "space_group": "C2/m", "property": "Bader charges", "method": {"name": "r²SCAN, with Bader's analysis of the density", "program": "our DFT code", "known_error": "In our tests on over 100 crystals, our DFT code's and VASP's mean charges of an element differed by 0.01 e in the median, and by about 0.3 e at most, in perchlorates, where our DFT code's match a calculation with all the electrons."}, "notes": ["Sites are numbered by element in the order of the structure's list, and are given only where an element's atoms differ by 0.05 e or more.", "A Bader charge is not an oxidation state: in a salt it's usually smaller, and in an alloy it also counts how the atoms share the space.", "Our own script averages the atoms' charges, and gives any maximum of the density on a bond between two like atoms of a non-metal or metalloid to those atoms.", "The remaining notes are on the crystal's structure and ground state.", "r²SCAN puts Cu's and Ag's filled d levels too high, so such a compound's gap is typically 0.6 to 1.1 eV too narrow, and can close."], "structure": {"cell": {"a": 18.093, "b": 4.3, "c": 11.851, "beta": 108.39}, "sites": [["Rb", "4i", 0.1688, 0, 0.3407], ["Rb", "4i", 0.3113, 0, 0.1581], ["Ag", "4i", 0.0841, 0, 0.5833], ["Ag", "4i", 0.0873, 0, 0.0079], ["Ag", "4i", 0.4813, 0, 0.8688], ["Ag", "4i", 0.4882, 0, 0.6258], ["S", "4i", 0.0324, 0, 0.7742], ["S", "4i", 0.347, 0, 0.8929], ["S", "4i", 0.3614, 0, 0.4596]], "relaxed_in": "r²SCAN", "starting_structure": "a calculated one from the Materials Project"}, "values": {"mean_charges_e": {"Rb": 0.8, "Ag": 0.31, "S": -0.94}, "charges_of_unlike_sites_e": {"S1": -0.9, "S2": -0.99, "S3": -0.94}, "mean_basin_volumes_Å3": {"Rb": 27.5, "Ag": 19.7, "S": 28.2}}, "ground_state": {"method": "r²SCAN", "program": "our DFT code", "energy_above_hull_meV_per_atom": 1, "magnetic_order": "none"}, "run_times": {"this_property": ["Our DFT code, r²SCAN single point with Bader charges (18 atoms, 120 k-points): 17 s on 16 vCPUs (AMD EPYC)."]}}